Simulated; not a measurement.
{"material": "amorphous Si₅₁B₃₂Al₁₇ oxynitride with 9% N", "family": "silicate glasses and oxynitrides", "design": {"base": "Si", "second": "Al", "second_percent": 17, "third": "B", "third_percent": 32, "fourth": null, "fourth_percent": 0, "nitrogen": 9}, "nominal_atomic_percent": {"Al": 6.34, "B": 11.94, "N": 5.64, "O": 57.04, "Si": 19.03}, "method": "One cell of this glass, which learned potentials quenched from the melt and DFT then relaxed. One cell's values scatter about the glass's. Springs kept the hot anions from pairing. So fast a quench leaves more disorder than a real glass has, and the composition may really crystallise or unmix. VASP then calculated the cells in r²SCAN+rVV10 at one k-point, without spin. A cell counts as relaxed if no force is over 0.15 eV/Å. A learned potential proposes how the ions follow a strain or a field, and directions in which it slides are pinned. That can leave one cell's modulus a fifth too high. The moduli are Voigt's averages, an upper bound. Neighbours are counted within 1.32 times the cation's usual distance to its three nearest anions, and their means are over the cations. The mean bond length averages each kind of bond's median. The formation energy is from the elements' crystals and molecules, whose runs had their own cutoff and k-meshes, with no correction. The electrons' responses are plain r²SCAN's. The spectrum is of independent electrons on a finer mesh, with the empty bands raised by HSE06's shift. Tauc's line is fitted where α is 30,000 to 200,000 per cm, and no gap is given where it ends well below the cells' lowest transitions. The index is at 633 nm, from ε∞ in a finite field, with that spectrum's dispersion.", "check_against_measurements": {"summary": "Against measurements on dense films and bulk glasses of oxides and oxynitrides, this method's mean error, and its root-mean-square error in a change, were: density 1% low and 5% (45 cases); Young's modulus 18% low and 21% (29 cases); index 1% high and 3% (34 cases); dielectric constant κ 3% low and 37% (76 cases); Tauc gap 13% low and 23% (31 cases, and 1 with no value). Over amorphous materials of all sorts, they were 1% high and 2% for 50 bond lengths, and 1% high and 13% for 53 coordination numbers. No formation energy or thermal conductivity was compared.", "properties": {"density": {"bar": "met", "least_change_taken_as_resolved": "12%"}, "Young's modulus": {"bar": "missed, with an error in a change of 21% (23% among films), against a bar of 11% and 64% for predicting no change", "least_change_taken_as_resolved": "26%"}, "refractive index": {"bar": "missed, with an error in a change of 4.1% among films, against a bar of 3.5% and 19% for predicting no change", "least_change_taken_as_resolved": "7%"}, "dielectric constant κ": {"bar": "missed, with an error in a change of 37% (45% among films), against a bar of 15% and 90% for predicting no change", "least_change_taken_as_resolved": "57%"}, "Tauc gap": {"bar": "missed, with an error in a change of 23%, against a bar of 9% and 39% for predicting no change", "least_change_taken_as_resolved": "26%"}, "mean bond length": {"bar": "missed, with an error in a change of 2.7% among films, against a bar of 2% and 22% for predicting no change", "least_change_taken_as_resolved": "4%"}, "mean coordination number": {"bar": "missed, with an error in a change of 13% (15% among films), against a bar of 10% and 69% for predicting no change", "least_change_taken_as_resolved": "17%"}}}, "caution": "Some of these results are doubtful; see the notes after them.", "atoms_in_the_cell": {"Al": 6, "B": 12, "N": 6, "O": 56, "Si": 19}, "density_g_per_cm3": 2.165, "youngs_modulus_gpa": 55.03, "mean_coordination": 3.649, "mean_bond_length_angstrom": 1.588, "formation_energy_ev_per_atom": -2.618, "static_dielectric_constant": 4.16, "refractive_index": 1.512, "tauc_gap_ev": 6.762, "bulk_modulus_gpa": 35.46, "shear_modulus_gpa": 22.165, "electronic_dielectric_constant": 2.256, "hse06_gap_between_levels_at_gamma_ev": 5.84, "failures": [], "structure_from_the_learned_potential": {"cubic_cell_side_angstrom": 11.258, "positions_angstrom": {"Al": [[6.522, 6.032, 4.556], [6.896, 0.679, 6.053], [7.422, 8.514, 9.377], [8.857, 4.612, 5.471], [0.628, 5.199, 2.705], [3.906, 0.493, 0.657]], "B": [[5.138, 4.73, 5.747], [6.699, 7.705, 2.39], [4.243, 0.301, 6.899], [3.974, 0.033, 9.233], [8.601, 8.03, 7.453], [0.204, 2.377, 8.99], [5.915, 4.404, 9.878], [3.351, 5.399, 2.308], [1.326, 7.308, 6.198], [7.292, 1.833, 1.338], [11.222, 10.963, 2.992], [3.034, 0.951, 4.903]], "N": [[0.783, 1.63, 9.873], [8.114, 7.443, 2.157], [5.811, 4.325, 4.58], [5.798, 8.373, 1.492], [8.502, 9.273, 8.1], [6.509, 2.796, 2.166]], "O": [[0.671, 6.756, 9.918], [0.194, 2.294, 5.598], [0.885, 10.191, 10.407], [5.473, 11.002, 0.746], [4.568, 2.209, 0.287], [8.376, 9.712, 0.65], [8.202, 0.943, 1.803], [2.807, 5.936, 8.406], [2.79, 0.033, 1.829], [5.526, 11.197, 6.738], [0.699, 5.726, 1.036], [5.753, 4.521, 11.245], [2.632, 8.454, 9.38], [8.271, 6.108, 4.571], [1.614, 4.063, 6.977], [0.421, 3.55, 3.221], [10.833, 3.052, 8.08], [10.148, 10.474, 2.315], [10.033, 0.355, 11.182], [3.843, 6.493, 1.615], [1.032, 7.614, 7.494], [8.301, 3.432, 4.316], [10.362, 11.171, 8.621], [10.474, 4.693, 6.013], [2.332, 1.885, 4.206], [9.528, 8.416, 4.195], [3.535, 11.064, 7.996], [7.094, 1.844, 11.197], [5.835, 3.154, 9.317], [6.49, 1.613, 4.699], [10.335, 7.799, 0.618], [2.301, 6.394, 5.885], [6.145, 5.439, 9.017], [7.503, 7.209, 7.926], [3.579, 1.218, 6.125], [8.387, 0.43, 6.82], [0.987, 10.096, 3.267], [4.072, 4.204, 2.066], [9.498, 7.538, 6.589], [10.308, 10.002, 6.224], [3.322, 8.86, 2.895], [5.161, 0.725, 9.429], [3.266, 10.962, 10.382], [7.89, 4.671, 6.977], [3.238, 10.939, 4.424], [3.847, 8.98, 0.313], [11.222, 1.004, 3.349], [4.043, 4.407, 6.445], [0.573, 7.922, 5.254], [10.465, 6.105, 3.229], [1.617, 8.258, 0.55], [8.065, 7.518, 10.616], [6.038, 7.257, 3.515], [6.011, 9.273, 9.99], [2.329, 5.445, 3.13], [5.81, 5.998, 6.295]], "Si": [[10.36, 8.529, 5.571], [1.802, 7.168, 8.849], [8.758, 8.084, 0.68], [6.885, 5.716, 7.599], [11.178, 0.181, 10.025], [0.736, 2.244, 4.047], [5.748, 1.895, 10.325], [0.14, 3.55, 6.599], [2.578, 10.295, 3.087], [9.191, 7.006, 3.446], [5.242, 3.547, 1.229], [6.788, 3.012, 3.947], [0.498, 7.09, 0.264], [2.26, 9.33, 10.706], [4.102, 8.057, 1.742], [5.532, 9.477, 0.236], [2.712, 5.217, 6.938], [9.397, 10.587, 7.474], [9.186, 11.039, 1.159]]}}, "structure_relaxed_by_dft": {"cubic_cell_side_angstrom": 11.146, "positions_angstrom": {"Al": [[6.395, 5.983, 4.526], [6.91, 0.626, 5.935], [7.35, 8.471, 9.23], [8.774, 4.604, 5.412], [0.585, 5.12, 2.694], [3.838, 0.521, 0.648]], "B": [[5.075, 4.607, 5.713], [6.601, 7.622, 2.353], [4.3, 0.208, 6.799], [3.96, 0.006, 9.097], [8.583, 7.98, 7.357], [0.168, 2.442, 9.011], [5.821, 4.451, 9.785], [3.269, 5.344, 2.298], [1.387, 7.157, 6.091], [7.2, 1.836, 1.294], [11.069, 10.801, 2.967], [3.009, 0.954, 4.92]], "N": [[0.775, 1.707, 9.887], [8.008, 7.351, 2.122], [5.729, 4.258, 4.531], [5.731, 8.296, 1.448], [8.519, 9.217, 8.02], [6.431, 2.794, 2.118]], "O": [[0.644, 6.684, 9.798], [0.094, 2.232, 5.616], [0.882, 10.119, 10.369], [5.417, 10.946, 0.736], [4.49, 2.225, 0.255], [8.216, 9.607, 0.603], [8.082, 0.931, 1.778], [2.814, 5.83, 8.373], [2.747, 0.044, 1.842], [5.575, 10.965, 6.61], [0.652, 5.617, 1.019], [5.657, 4.551, 0.005], [2.618, 8.375, 9.275], [8.14, 6.097, 4.555], [1.598, 3.939, 6.976], [0.377, 3.485, 3.225], [10.649, 3.085, 8.096], [10.011, 10.337, 2.252], [9.874, 0.365, 11.025], [3.77, 6.414, 1.568], [1.073, 7.501, 7.376], [8.237, 3.425, 4.251], [10.39, 11.132, 8.493], [10.386, 4.683, 5.977], [2.275, 1.897, 4.268], [9.463, 8.358, 4.137], [3.568, 10.816, 7.867], [7.023, 1.865, 11.041], [5.737, 3.211, 9.199], [6.457, 1.56, 4.604], [10.211, 7.728, 0.595], [2.353, 6.217, 5.827], [6.067, 5.495, 8.946], [7.421, 7.213, 7.774], [3.667, 1.205, 6.086], [8.412, 0.449, 6.692], [0.938, 9.921, 3.234], [3.963, 4.134, 2.066], [9.486, 7.456, 6.516], [10.352, 9.898, 6.143], [3.296, 8.755, 2.901], [5.114, 0.762, 9.26], [3.239, 10.878, 10.252], [7.794, 4.652, 6.911], [3.144, 10.815, 4.439], [3.794, 8.93, 0.317], [11.076, 0.94, 3.373], [4.049, 4.236, 6.482], [0.651, 7.769, 5.127], [10.316, 6.007, 3.215], [1.608, 8.146, 0.56], [7.942, 7.418, 10.456], [5.907, 7.184, 3.459], [5.939, 9.239, 9.842], [2.261, 5.424, 3.137], [5.692, 5.949, 6.238]], "Si": [[10.353, 8.426, 5.485], [1.805, 7.077, 8.757], [8.632, 7.983, 0.637], [6.791, 5.715, 7.513], [11.098, 0.235, 9.952], [0.673, 2.191, 4.073], [5.675, 1.927, 10.176], [0.096, 3.505, 6.601], [2.526, 10.172, 3.086], [9.072, 6.946, 3.416], [5.158, 3.545, 1.213], [6.728, 2.978, 3.882], [0.477, 6.994, 0.26], [2.25, 9.239, 10.61], [4.046, 7.971, 1.718], [5.498, 9.424, 0.217], [2.72, 5.068, 6.929], [9.425, 10.513, 7.369], [9.045, 10.923, 1.115]]}}, "notes_on_the_results": {"known_limit": "Over the 6 cells of amorphous Si₅₁B₃₂Al₁₇ oxynitride with 9% N, 5 of the 72 B atoms have only two neighbours. The learned potential's fast quench often leaves such atoms, so boron's coordination here, and the properties that depend on it, needn't be a real glass's."}, "run_times": ["melt and quench on the learned potential PET-MAD-S 1.6 (with VASP's single points, to correct its pressure), 6 runs (99 to 102 atoms): 7,510 to 9,007 s each on 4 vCPUs (AMD EPYC).", "r²SCAN+rVV10 relaxation in VASP, 6 runs (99 to 102 atoms): 261 to 1,174 s each on 16 vCPUs (AMD EPYC, Intel Xeon).", "r²SCAN response to a field in VASP, 4 runs (99 to 102 atoms): 1,263 to 1,694 s each on 16 vCPUs (AMD EPYC).", "r²SCAN+rVV10 force constants in VASP, 4 runs (99 to 102 atoms): 577 to 804 s each on 16 vCPUs (AMD EPYC).", "r²SCAN+rVV10 elastic constants in VASP, 6 runs (99 to 102 atoms): 670 to 1,300 s each on 16 vCPUs (AMD EPYC).", "HSE06 levels in VASP, 4 runs (99 to 102 atoms): 113 to 207 s each on 16 vCPUs (AMD EPYC, Intel Xeon).", "r²SCAN optical spectrum in VASP, 4 runs (99 to 102 atoms): 429 to 822 s each on 16 vCPUs (AMD EPYC, Intel Xeon).", "r²SCAN response to a field in VASP (again, by damped steps, as the Born charges had missed their sum rule) (99 atoms): 1,649 s on 16 vCPUs (AMD EPYC)."]}